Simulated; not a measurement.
{"formula": "AgTaO3", "space_group": "P4/mbm", "property": "surface energy and band edges", "of": {"face": "(1 0 1)", "termination": "O, with AgTaO at 0.66 Å beneath it as cut"}, "method": {"name": "r²SCAN on a slab, with HSE06 for the band edges that are marked so", "program": "dft", "known_error": "In our tests on ten faces, ionisation energies were on average 0.4 eV off in HSE06 and 0.8 in r²SCAN, and up to 1.1 and 1.7 too low (MgO), and seven faces' affinities 0.3 and 0.4 eV off on average, and up to 0.9 and 1.2; the surface energy is untested."}, "notes": ["The slab is bare and stoichiometric. A learned potential (PET-OMat) chose its cut and starting positions, from which r²SCAN relaxed it, with its middle held. A reconstruction may have been missed.", "The values leave out spin–orbit coupling.", "The remaining notes are on the crystal's structure and ground state.", "r²SCAN puts Cu's and Ag's filled d levels too high, so such a compound's gap is typically 0.8 to 1.5 eV too narrow, and can close."], "caution": "Some of these results are doubtful; see the notes after them.", "values": {"surface_energy_J_per_m2": 0.87, "ionisation_energy_eV": 6.39, "electron_affinity_eV": 4.3, "ionisation_energy_hse06_eV": 7.24, "electron_affinity_hse06_eV": 4.06, "gap_at_face_eV": 2.09, "tensile_surface_stress_averaged_over_directions_N_per_m": -0.5, "outer_atoms_move_out_from_slab_middle_A": {"O": 0.7}}, "structure": {"cell": {"a": 5.537, "c": 3.964}, "sites": [["Ag", "2c", 0, 0.5, 0.5], ["Ta", "2a", 0, 0, 0], ["O", "2b", 0, 0, 0.5], ["O", "4g", 0.2044, 0.7044, 0]], "relaxed_in": "r²SCAN", "starting_structure": "a calculated one from the Open Quantum Materials Database", "slab": {"atoms": 60, "thickness_A": 19.3, "surface_cell": {"a": 5.54, "b": 6.81, "gamma": 90.0}}}, "ground_state": {"method": "r²SCAN", "program": "dft", "energy_above_hull_meV_per_atom": 2, "magnetic_order": "none"}, "notes_on_the_results": {"notes": ["Relaxing forms new Ag–O bonds of 2.05 Å in place of severed ones.", "It moves Ag atoms by up to 2.5 Å, so the values are of a face that has rearranged, and may no longer end as it was cut.", "The cut breaks 15.9 Ag–O (2.55 to 2.77 Å) and 10.6 Ta–O (1.98 to 1.99 Å) bonds per nm², besides 10.6 Ag–O (3.05 Å) contacts, for the two new faces together."]}, "run_times": {"this_property": ["The learned potential PET-OMat, first guess at the structure, which DFT may not use (10 atoms): 9 s on 4 vCPUs (AMD EPYC).", "The learned potential PET-OMat, screening and relaxations of candidate slabs, 3 runs (at most 128 atoms): from 47 s (1 face) to 13 min (12 faces) on 16 vCPUs (AMD EPYC), summing to 17 min.", "r²SCAN relaxation in a fixed cell, 6 runs (cell with vacuum): from 26 s (30 atoms, 15 k-points, 7 steps) to 2.3 min (60 atoms, 9 k-points, 10 steps) on 16 vCPUs, summing to 6.4 min.", "r²SCAN single point, 4 runs (12 k-points, cell with vacuum): from 22 s (40 atoms) to 53 s (80 atoms) on 16 vCPUs (AMD EPYC), summing to 2.2 min.", "r²SCAN single point, 8 runs: from 8 s (10 atoms, 96 k-points) to 74 s (40 atoms, 24 k-points, cell with vacuum) on 4 vCPUs (AMD EPYC), summing to 4.5 min.", "r²SCAN single point with band energies, 3 runs (cell with vacuum): from 61 s (40 atoms, 24 k-points, bands at 33 k-points) to 1.7 min (80 atoms, 12 k-points, bands at 18 k-points) on 16 vCPUs (AMD EPYC), summing to 4.0 min.", "r²SCAN single point with band energies, 2 runs (10 atoms, bands at 1 k-point): 6 s (64 k-points) and 6 s (54 k-points) on 4 vCPUs (AMD EPYC).", "HSE06 single point with band energies (10 atoms, 64 k-points, bands at 5 k-points): 17 s on 16 vCPUs (AMD EPYC).", "HSE06 single point, 3 runs (cell with vacuum): from 4.5 min (30 atoms, 12 k-points) to 19 min (50 atoms, 6 k-points) on 16 vCPUs (AMD EPYC), summing to 31 min.", "Together these used 17 vCPU-hours.", "These runs were for 3 cuts of its faces together."]}}